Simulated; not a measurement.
{"formula": "MgHg3S4", "space_group": "P-43m", "property": "Seebeck coefficient against doping and temperature", "of": {"carriers": "electrons"}, "method": {"name": "Boltzmann equation at a constant relaxation time, on HSE06's bands with spin–orbit coupling, as our own script fitted them to its levels and r²SCAN's", "program": "The DFT code and BoltzTraP2 26.3.1", "known_error": "In our tests on 16 doped crystals with gaps under 1 eV in r²SCAN, it missed 66 measured coefficients by 20 μV/K in the median, and nine in ten by under 70."}, "notes": ["BoltzTraP2 interpolated the bands from 140 k-points that symmetry leaves distinct, and misses further points near the edges by about 2 meV.", "Each mass is that of one parabolic band with as many electrons and the same conductivity or Seebeck coefficient.", "While one sign of carrier conducts, the coefficient depends on how the relaxation time changes with energy, and not on its length. The second set of values has scattering in proportion to the density of states, which in doped crystals missed measurements by more, nearly always falling short, and sometimes had the wrong sign.", "The highest power factor is sought among the dopings of 10¹⁷ to 10²¹ per cm³ that give the coefficient the carriers' own sign, and leave the Fermi level within 0.5 eV of the gap.", "Doping only moves the Fermi level in the static crystal's bands, which is crude at 10²¹ per cm³. Phonon drag and polarons are left out, and whether the crystal can be so doped or so heated isn't calculated.", "The remaining notes are on the crystal's structure and ground state.", "Without spin–orbit coupling, a narrow gap in r²SCAN+rVV10 of a compound of Sb, Te, Hg or Tl can be too wide as well as too narrow."], "caution": "Some of these results are doubtful; see the notes after them.", "structure": {"cell": {"a": 5.83}, "sites": [["Mg", "1a", 0, 0, 0], ["Hg", "3c", 0, 0.5, 0.5], ["S", "4e", 0.2422, 0.2422, 0.2422]], "relaxed_in": "r²SCAN+rVV10", "starting_structure": "a calculated one from the Alexandria database"}, "values": {"net_doping_per_cm3": [1e+18, 1e+19, 1e+20, 1e+21], "seebeck_coefficient_microvolt_per_K": {"300 K": [-243, -88, -25, null], "600 K": [-334, -155, -49, null], "900 K": [-391, -204, -73, null]}, "seebeck_coefficient_with_scattering_by_density_of_states_microvolt_per_K": {"300 K": [-192, -52, -7, null], "600 K": [-277, -104, -15, null], "900 K": [-329, -145, -26, null]}, "conductivity_over_relaxation_time_1e18_per_ohm_m_s": {"300 K": [0.19, 1.7, 12, null], "600 K": [0.18, 1.6, 12, null], "900 K": [0.16, 1.5, 12, null]}, "undoped_seebeck_coefficient_microvolt_per_K": {"900 K": -494}, "undoped_seebeck_coefficient_with_scattering_by_density_of_states_microvolt_per_K": {"900 K": -717}, "undoped_conductivity_over_relaxation_time_1e18_per_ohm_m_s": {"900 K": 0.002}, "undoped_carriers_of_each_sign_per_cm3": {"900 K": 1e+16}, "fermi_level_above_the_conduction_band_bottom_eV": {"300 K": [0.0, 0.11, 0.43, null], "600 K": [-0.07, 0.09, 0.43, null], "900 K": [-0.16, 0.05, 0.41, null]}, "conductivity_mass_in_electron_masses": {"300 K": [0.15, 0.16, 0.23, null], "600 K": [0.16, 0.17, 0.23, null], "900 K": [0.17, 0.18, 0.24, null]}, "seebeck_mass_in_electron_masses": {"300 K": [0.14, 0.14, 0.18, null], "600 K": [0.14, 0.15, 0.18, null], "900 K": [0.15, 0.15, 0.18, null]}, "highest_power_factor_over_relaxation_time_1e10_W_per_m_K2_s": {"300 K": 1.5, "600 K": 4.0, "900 K": 7.3}, "doping_at_that_power_factor_per_cm3": {"300 K": 4e+18, "600 K": 1e+19, "900 K": 3e+19}, "seebeck_coefficient_at_that_power_factor_microvolt_per_K": {"300 K": -136, "600 K": -135, "900 K": -134}, "gap_of_these_bands_eV": 1.36}, "ground_state": {"method": "r²SCAN+rVV10", "program": "dft", "energy_above_hull_meV_per_atom": 54, "magnetic_order": "none"}, "notes_on_the_results": {"notes": ["The bands are r²SCAN's, corrected by a fit to HSE06's own levels at 35 k-points. Near the edges the fit misses a point that is left out of it by about 6 meV, on average.", "The bands have a gap of 1.36 eV, against a gap of 0.77 eV in r²SCAN with spin–orbit coupling.", "Within 0.3 eV of their bottom, the conduction bands have minima at Γ (one valley).", "The undoped values hang on the gap, and the coefficient above all on the assumption that electrons and holes have the same relaxation time. At 900 K they hold only for a perfect crystal, since a real one's defects can outnumber so few carriers. At 900 K the coefficient can be tens of μV/K off, since the sums count no state over 18 kT from the Fermi level. At 300 and 600 K the gap is too wide for the sums to give them.", "A null Seebeck coefficient at one doping is where the Fermi level would lie over 0.5 eV beyond the gap, which wasn't calculated."]}, "run_times": {"this_property": ["r²SCAN single point, 2 runs (8 atoms): 7 s (54 k-points) and 13 s (256 k-points) on 4 vCPUs (Intel Xeon).", "r²SCAN single point with band energies, 2 runs (8 atoms, 108 k-points): 5 s (bands at 3 k-points) and 9 s (bands at 51 k-points) on 4 vCPUs.", "r²SCAN+SOC single point with band energies, 3 runs (8 atoms, 5×5×5 k-mesh): from 11 s (bands at 19 k-points) to 26 s (bands at 68 k-points) on 16 vCPUs, summing to 49 s.", "r²SCAN+SOC single point with band energies, 4 runs (8 atoms, 5×5×5 k-mesh): from 11 s (bands at 8 k-points) to 29 s (bands at 4 k-points) on 4 vCPUs, summing to 92 s.", "Gaussian-process model of a hybrid's correction to the bands, 3 runs: 1 to 2 s each on 4 vCPUs (AMD EPYC), summing to 5 s.", "HSE06+SOC single point with band energies, 2 runs (8 atoms, 3×3×3 k-mesh, light settings): 82 s (bands at 13 k-points) and 2.0 min (bands at 18 k-points) on 16 vCPUs (AMD EPYC).", "BoltzTraP2, band interpolation and Boltzmann transport (8 atoms, 12 bands, 140 irreducible k-points): 8 s on 4 vCPUs (AMD EPYC).", "BoltzTraP2, band interpolation and search for valleys (8 atoms, 12 bands, 140 irreducible k-points): 7 s on 4 vCPUs (AMD EPYC).", "Together these used 76 vCPU-minutes."]}}